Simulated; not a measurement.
{"material": "amorphous MgO on InGaSb₂", "family": "amorphous insulators on silicon, germanium and other cubic channels", "design": {"channel": "InGaSb2", "host": "Mg", "guest": null, "share": 0.5, "nitrogen": 0}, "what": "one periodic stack of amorphous MgO and InGaSb₂(001), with two interfaces", "formula": "Ga24In24Mg107O119Sb40", "method": "A stack is periodic, with two abrupt interfaces on InGaSb₂(001), and has no native oxide, interlayer, hydrogen or fixed charge. Both of the channel's faces end in Ga and In. The insulator has just enough extra anions to take the electrons of the faces' cut bonds. The channel is an unstrained, ordered cell of eight atoms, and not a random alloy. The insulator was melted and quenched between the faces by the learned potential PET-MAD, with every mass set to 25 u, under restraints that keep the channel whole, its back bonds free of anions, the anions apart and the film unpolarised. Then r²SCAN relaxed it for up to about eight steps at one k-point, with the channel's inner planes held, and lined up the two sides by the potentials at their atoms. The insulator's edges are medians over 6 cells of the glass alone, which PET-MAD quenched and r²SCAN relaxed. They are from PBE0 with 1/ε∞ of exact exchange, in one snapshot of PET-MAD's zero-point and 300 K vibrations. The channel's edges are HSE06's at r²SCAN's lattice, with the valence edge raised as spin–orbit coupling raises r²SCAN's. The code is our DFT code, but for the channel's lattice and spin–orbit shift and the glass's ε∞, which are VASP's.", "check_against_measurements": {"summary": "This method failed its check, against internal photoemission from one group on 12 channels and photoemission from seven groups on silicon. Between channels, a change in the insulator's conduction edge over the channel's valence edge was 0.68 eV off (root mean square), where 0.5 was allowed and predicting no change gives 0.70. A change of insulator was 0.69 eV off for electrons, against 0.64, and 0.87 for holes, against 0.92. Without silica, both were about twice as far off as predicting no change. Against internal photoemission, the conduction edges of insulators other than silica lay 0.5 eV too low on silicon, on average, and 0.5 eV too high on germanium. Barriers for holes were 0.7 eV too high on average, and Al₂O₃'s and HfO₂'s on silicon 0.9 to 2.3 eV too high. Nine of the alloy channels weren't compared, SiGe among them. The channel's gap, which the barrier for electrons subtracts, is unchecked, as are the density, the permittivity and the bonds.", "properties": {}}, "caveats": ["The potential feels no long-range field, and it sets where the ions near the interface end up, and so the interface's dipole. Melting eight pairs again in r²SCAN moved their mean barriers by up to 0.7 eV, and the standard errors leave that out.", "A stack has a gap if r²SCAN gives it over 0.3 eV at its one k-point. The others are averaged in, and the mean is unsound if they are the majority.", "By our own rule, a cell is partly crystallised if its cations' strongest Bragg peak is over half a perfect crystal's. Glassy ones have 0.15 to 0.4 of it, and some lie between.", "The hybrid's gaps of these glasses can miss those of real films by about 2 eV either way. Silica's is 9.9 eV against a measured 8.9 (Afanas'ev and Stesmans, 2000)."], "caution": "Some of these results are doubtful; see the notes after them.", "this_stack": {"electron_barrier_ev": 2.948, "hole_barrier_ev": 2.592, "r2scan_gap_at_one_k_point_ev": 0.154}, "mean_of_all_stacks": {"electron_barrier_ev": 2.427, "hole_barrier_ev": 3.113, "percent_with_a_gap": 90.0}, "partly_crystallised": false, "strongest_bragg_peak_of_the_cations": 0.225, "mean_atom_of_the_channel_faces": {"bonds_to_insulator_anions": 2.062, "bonds_to_insulator_cations": 0.438, "bonds_along_the_face": 0.125, "share_with_under_four_bonds": 0.0}, "largest_force_left_ev_angstrom": 0.074, "quench_ps": 14.7, "structure_from_learned_potential": {"lattice_angstrom": [[12.697, 0.0, 0.0], [0.0, 12.697, 0.0], [0.0, 0.0, 34.901]], "sites_fractional": [["Ga", 0.9611, 0.96, 0.4448], ["In", 0.335, 0.3222, 0.4707], ["Ga", 0.0289, 0.489, 0.4559], ["In", 0.2902, 0.8005, 0.4499], ["Ga", 0.4916, 0.0069, 0.4399], ["In", 0.8004, 0.2815, 0.4738], ["Ga", 0.4824, 0.4695, 0.4557], ["In", 0.7591, 0.7449, 0.4485], ["Sb", 0.1445, 0.3597, 0.4146], ["Sb", 0.3789, 0.1525, 0.4069], ["Sb", 0.1181, 0.8734, 0.4047], ["Sb", 0.3896, 0.6277, 0.4118], ["Sb", 0.6317, 0.3651, 0.4144], ["Sb", 0.8843, 0.139, 0.4112], ["Sb", 0.6156, 0.8656, 0.4043], ["Sb", 0.9047, 0.6207, 0.4087], ["Ga", 0.009, 0.2545, 0.3656], ["In", 0.2562, 0.0105, 0.3638], ["Ga", 0.0027, 0.7489, 0.3613], ["In", 0.2505, 0.5017, 0.3663], ["Ga", 0.5106, 0.2565, 0.3637], ["In", 0.7534, 0.0062, 0.3649], ["Ga", 0.4969, 0.7444, 0.3618], ["In", 0.7522, 0.4994, 0.3666], ["Sb", 0.1164, 0.125, 0.3183], ["Sb", 0.3836, 0.375, 0.3183], ["Sb", 0.1164, 0.625, 0.3183], ["Sb", 0.3836, 0.875, 0.3183], ["Sb", 0.6164, 0.125, 0.3183], ["Sb", 0.8836, 0.375, 0.3183], ["Sb", 0.6164, 0.625, 0.3183], ["Sb", 0.8836, 0.875, 0.3183], ["Ga", 0.0, 0.0, 0.2729], ["In", 0.25, 0.25, 0.2729], ["Ga", 0.0, 0.5, 0.2729], ["In", 0.25, 0.75, 0.2729], ["Ga", 0.5, 0.0, 0.2729], ["In", 0.75, 0.25, 0.2729], ["Ga", 0.5, 0.5, 0.2729], ["In", 0.75, 0.75, 0.2729], ["Sb", 0.1164, 0.375, 0.2274], ["Sb", 0.3836, 0.125, 0.2274], ["Sb", 0.1164, 0.875, 0.2274], ["Sb", 0.3836, 0.625, 0.2274], ["Sb", 0.6164, 0.375, 0.2274], ["Sb", 0.8836, 0.125, 0.2274], ["Sb", 0.6164, 0.875, 0.2274], ["Sb", 0.8836, 0.625, 0.2274], ["Ga", 0.0, 0.25, 0.1819], ["In", 0.25, 0.0, 0.1819], ["Ga", 0.0, 0.75, 0.1819], ["In", 0.25, 0.5, 0.1819], ["Ga", 0.5, 0.25, 0.1819], ["In", 0.75, 0.0, 0.1819], ["Ga", 0.5, 0.75, 0.1819], ["In", 0.75, 0.5, 0.1819], ["Sb", 0.1164, 0.125, 0.1364], ["Sb", 0.3836, 0.375, 0.1364], ["Sb", 0.1164, 0.625, 0.1364], ["Sb", 0.3836, 0.875, 0.1364], ["Sb", 0.6164, 0.125, 0.1364], ["Sb", 0.8836, 0.375, 0.1364], ["Sb", 0.6164, 0.625, 0.1364], ["Sb", 0.8836, 0.875, 0.1364], ["Ga", 0.0021, 0.0022, 0.0898], ["In", 0.2371, 0.2577, 0.0893], ["Ga", 0.9959, 0.5027, 0.0896], ["In", 0.2463, 0.7504, 0.0882], ["Ga", 0.4937, 0.0073, 0.0934], ["In", 0.7414, 0.2559, 0.0896], ["Ga", 0.5016, 0.5021, 0.0906], ["In", 0.7457, 0.75, 0.0905], ["Sb", 0.096, 0.3754, 0.0403], ["Sb", 0.3675, 0.1159, 0.0475], ["Sb", 0.1024, 0.8698, 0.0389], ["Sb", 0.3866, 0.624, 0.0432], ["Sb", 0.6094, 0.381, 0.0417], ["Sb", 0.8816, 0.1304, 0.0457], ["Sb", 0.6028, 0.8799, 0.0489], ["Sb", 0.8674, 0.6179, 0.042], ["Ga", 0.9549, 0.2655, 0.9919], ["In", 0.2744, 0.9609, 0.9979], ["Ga", 0.949, 0.7642, 0.9948], ["In", 0.2556, 0.4839, 0.0013], ["Ga", 0.4505, 0.2729, 0.0067], ["In", 0.7568, 0.9854, 0.0077], ["Ga", 0.4777, 0.7804, 0.9994], ["In", 0.7583, 0.4825, 0.9862], ["O", 0.5827, 0.8906, 0.6051], ["Mg", 0.7194, 0.4205, 0.6564], ["O", 0.4304, 0.6572, 0.9043], ["Mg", 0.7268, 0.7424, 0.9542], ["O", 0.8609, 0.155, 0.6781], ["O", 0.3699, 0.6536, 0.7261], ["O", 0.4251, 0.4323, 0.9104], ["Mg", 0.9014, 0.7596, 0.6402], ["Mg", 0.6746, 0.4692, 0.8287], ["O", 0.9394, 0.1734, 0.7895], ["Mg", 0.4723, 0.0057, 0.5958], ["O", 0.7223, 0.0379, 0.9538], ["Mg", 0.8065, 0.5164, 0.5029], ["Mg", 0.4017, 0.4315, 0.8528], ["Mg", 0.9946, 0.2256, 0.6728], ["O", 0.1005, 0.6485, 0.8148], ["O", 0.3062, 0.7181, 0.8445], ["Mg", 0.3245, 0.3262, 0.9265], ["O", 0.7936, 0.6097, 0.9397], ["Mg", 0.0892, 0.1764, 0.766], ["Mg", 0.6552, 0.5073, 0.7222], ["O", 0.6216, 0.4804, 0.9465], ["O", 0.5582, 0.7682, 0.6943], ["Mg", 0.8307, 0.0758, 0.8462], ["Mg", 0.2067, 0.9643, 0.9016], ["O", 0.1814, 0.3056, 0.9053], ["O", 0.0133, 0.7821, 0.5377], ["Mg", 0.9885, 0.2155, 0.5782], ["Mg", 0.1468, 0.0142, 0.8283], ["O", 0.4201, 0.5468, 0.8148], ["O", 0.1858, 0.0571, 0.5398], ["O", 0.9133, 0.4175, 0.4775], ["O", 0.6557, 0.017, 0.6805], ["O", 0.5069, 0.256, 0.7642], ["O", 0.7112, 0.1601, 0.7474], ["O", 0.2707, 0.3673, 0.525], ["Mg", 0.9613, 0.8416, 0.7125], ["O", 0.808, 0.0224, 0.614], ["O", 0.5162, 0.1443, 0.6122], ["O", 0.835, 0.238, 0.583], ["Mg", 0.7344, 0.0066, 0.4901], ["Mg", 0.7144, 0.6425, 0.7846], ["O", 0.5065, 0.0154, 0.9157], ["Mg", 0.1137, 0.4324, 0.878], ["O", 0.5931, 0.9622, 0.7678], ["Mg", 0.9468, 0.678, 0.8183], ["Mg", 0.3444, 0.7243, 0.5396], ["Mg", 0.891, 0.4534, 0.8418], ["O", 0.6388, 0.4174, 0.5879], ["Mg", 0.1891, 0.4815, 0.5468], ["Mg", 0.4853, 0.6614, 0.8502], ["Mg", 0.3724, 0.2143, 0.6324], ["Mg", 0.8027, 0.933, 0.9272], ["O", 0.2329, 0.5771, 0.953], ["Mg", 0.2615, 0.5825, 0.8189], ["Mg", 0.7432, 0.7353, 0.8627], ["Mg", 0.8201, 0.8538, 0.7795], ["O", 0.9639, 0.9137, 0.6594], ["O", 0.1154, 0.844, 0.7187], ["Mg", 0.5942, 0.3978, 0.5329], ["Mg", 0.9774, 0.4826, 0.6183], ["Mg", 0.2844, 0.5227, 0.7268], ["O", 0.248, 0.8378, 0.7731], ["O", 0.3388, 0.3462, 0.9829], ["Mg", 0.0736, 0.5069, 0.7877], ["Mg", 0.8911, 0.361, 0.9118], ["O", 0.5994, 0.6314, 0.5803], ["O", 0.2197, 0.479, 0.7756], ["Mg", 0.07, 0.4211, 0.7029], ["O", 0.6699, 0.262, 0.6532], ["Mg", 0.5189, 0.7645, 0.5844], ["Mg", 0.7057, 0.5318, 0.9033], ["O", 0.0341, 0.4023, 0.827], ["O", 0.9017, 0.7324, 0.8685], ["Mg", 0.5623, 0.87, 0.9141], ["O", 0.5043, 0.2148, 0.962], ["O", 0.3868, 0.9301, 0.4683], ["Mg", 0.4705, 0.637, 0.6826], ["O", 0.4814, 0.7719, 0.7877], ["Mg", 0.8193, 0.9787, 0.6703], ["O", 0.0968, 0.0229, 0.7732], ["Mg", 0.795, 0.223, 0.7867], ["Mg", 0.2882, 0.6592, 0.6153], ["O", 0.1741, 0.534, 0.6875], ["O", 0.8456, 0.9446, 0.7328], ["O", 0.2403, 0.7822, 0.5046], ["O", 0.6168, 0.5516, 0.6691], ["Mg", 0.402, 0.1081, 0.9384], ["O", 0.5793, 0.0318, 0.4832], ["O", 0.339, 0.1747, 0.4989], ["Mg", 0.5067, 0.3993, 0.7854], ["O", 0.2919, 0.9622, 0.8523], ["O", 0.7148, 0.7799, 0.8093], ["Mg", 0.3472, 0.0258, 0.6798], ["O", 0.3694, 0.1983, 0.8956], ["Mg", 0.3534, 0.7859, 0.8926], ["Mg", 0.0052, 0.2517, 0.8322], ["Mg", 0.3193, 0.5521, 0.9088], ["O", 0.8226, 0.7394, 0.5898], ["O", 0.7577, 0.6285, 0.731], ["O", 0.0647, 0.1644, 0.6236], ["O", 0.7567, 0.3953, 0.7137], ["O", 0.4253, 0.1603, 0.6839], ["O", 0.1515, 0.2097, 0.817], ["Mg", 0.943, 0.8845, 0.8569], ["O", 0.556, 0.3726, 0.8385], ["O", 0.6435, 0.6096, 0.8595], ["O", 0.8203, 0.1346, 0.5027], ["O", 0.8347, 0.8916, 0.4641], ["Mg", 0.0859, 0.9409, 0.548], ["Mg", 0.5974, 0.1299, 0.7877], ["O", 0.0855, 0.5368, 0.5031], ["Mg", 0.9398, 0.027, 0.7713], ["O", 0.772, 0.4182, 0.878], ["Mg", 0.131, 0.6875, 0.5229], ["O", 0.899, 0.2293, 0.8748], ["O", 0.0097, 0.9725, 0.4936], ["O", 0.1294, 0.9403, 0.6062], ["O", 0.3997, 0.5741, 0.638], ["Mg", 0.2734, 0.7781, 0.7162], ["Mg", 0.6965, 0.6975, 0.6861], ["O", 0.2171, 0.7644, 0.6539], ["O", 0.7374, 0.3794, 0.516], ["O", 0.8712, 0.9581, 0.8144], ["Mg", 0.5318, 0.5148, 0.6138], ["Mg", 0.3733, 0.3192, 0.564], ["Mg", 0.159, 0.7545, 0.8554], ["O", 0.8815, 0.5224, 0.5516], ["O", 0.8615, 0.3586, 0.9676], ["Mg", 0.6129, 0.1233, 0.9332], ["O", 0.4947, 0.7611, 0.5257], ["Mg", 0.245, 0.2229, 0.8618], ["Mg", 0.0959, 0.6578, 0.6656], ["O", 0.0197, 0.3695, 0.6536], ["O", 0.7135, 0.1536, 0.8272], ["Mg", 0.9964, 0.4111, 0.5303], ["Mg", 0.9463, 0.6683, 0.5687], ["O", 0.8407, 0.5682, 0.8065], ["Mg", 0.4128, 0.2776, 0.7203], ["Mg", 0.4635, 0.6276, 0.77], ["O", 0.2642, 0.2255, 0.5874], ["O", 0.0777, 0.2611, 0.7195], ["O", 0.7657, 0.9399, 0.5393], ["O", 0.8335, 0.8463, 0.9764], ["O", 0.4901, 0.85, 0.8624], ["Mg", 0.7499, 0.5998, 0.593], ["Mg", 0.1641, 0.7114, 0.9492], ["Mg", 0.2121, 0.2026, 0.7007], ["O", 0.249, 0.4956, 0.8651], ["O", 0.5727, 0.7351, 0.9616], ["Mg", 0.1211, 0.9119, 0.6664], ["Mg", 0.9331, 0.63, 0.9138], ["Mg", 0.7012, 0.0145, 0.7335], ["O", 0.3355, 0.0102, 0.6238], ["Mg", 0.5508, 0.3489, 0.9294], ["Mg", 0.7422, 0.8802, 0.5933], ["O", 0.1164, 0.0843, 0.8854], ["Mg", 0.4959, 0.2343, 0.8595], ["O", 0.9436, 0.7611, 0.7689], ["Mg", 0.1463, 0.3126, 0.6225], ["O", 0.6016, 0.5297, 0.7741], ["O", 0.2566, 0.053, 0.9476], ["O", 0.0807, 0.4082, 0.5792], ["O", 0.0137, 0.1907, 0.9527], ["O", 0.9792, 0.4966, 0.7433], ["O", 0.2047, 0.8071, 0.9088], ["Mg", 0.2332, 0.3312, 0.7902], ["Mg", 0.3482, 0.836, 0.813], ["Mg", 0.4859, 0.1413, 0.5201], ["O", 0.4787, 0.1087, 0.8252], ["Mg", 0.3516, 0.4315, 0.6583], ["O", 0.7078, 0.8265, 0.9065], ["Mg", 0.7849, 0.1721, 0.6306], ["O", 0.4356, 0.3654, 0.6146], ["Mg", 0.3888, 0.1894, 0.7906], ["O", 0.9577, 0.7031, 0.6878], ["O", 0.5306, 0.5112, 0.5025], ["O", 0.9694, 0.0542, 0.5619], ["O", 0.0808, 0.8709, 0.8348], ["Mg", 0.7892, 0.3876, 0.5753], ["Mg", 0.2065, 0.961, 0.7394], ["Mg", 0.0984, 0.808, 0.7795], ["Mg", 0.7232, 0.2778, 0.8603], ["Mg", 0.5916, 0.6425, 0.5221], ["O", 0.6165, 0.2399, 0.898], ["O", 0.4355, 0.0086, 0.5422], ["Mg", 0.5851, 0.8636, 0.8114], ["Mg", 0.3081, 0.024, 0.5105], ["Mg", 0.5196, 0.5962, 0.9422], ["O", 0.2613, 0.3023, 0.6615], ["Mg", 0.7514, 0.2423, 0.7039], ["O", 0.0142, 0.71, 0.9526], ["O", 0.1962, 0.0473, 0.6911], ["O", 0.3492, 0.3035, 0.8268], ["Mg", 0.4937, 0.8571, 0.7373], ["O", 0.239, 0.62, 0.5603], ["O", 0.758, 0.8193, 0.6584], ["Mg", 0.2009, 0.2173, 0.5334], ["O", 0.8916, 0.9973, 0.8909], ["O", 0.3671, 0.7775, 0.5911], ["Mg", 0.9839, 0.0167, 0.6167], ["Mg", 0.1554, 0.1718, 0.9329], ["Mg", 0.6143, 0.8805, 0.66], ["Mg", 0.9141, 0.6354, 0.733], ["Mg", 0.2708, 0.872, 0.6153], ["Mg", 0.9701, 0.1195, 0.9057], ["O", 0.4073, 0.4312, 0.7129], ["O", 0.284, 0.2243, 0.7509], ["Mg", 0.5682, 0.2842, 0.6017], ["O", 0.0151, 0.6358, 0.617], ["Mg", 0.4372, 0.0089, 0.864], ["O", 0.9739, 0.488, 0.8949], ["O", 0.7884, 0.3663, 0.8046], ["O", 0.3643, 0.9079, 0.7131], ["Mg", 0.8162, 0.0806, 0.5604], ["Mg", 0.8965, 0.8723, 0.5191], ["Mg", 0.983, 0.1158, 0.5102], ["O", 0.8194, 0.4811, 0.622], ["O", 0.7284, 0.6493, 0.4947], ["Mg", 0.569, 0.1372, 0.6648], ["Mg", 0.5011, 0.9059, 0.5103], ["Mg", 0.2031, 0.081, 0.599], ["Mg", 0.8414, 0.4444, 0.7598], ["O", 0.3763, 0.8505, 0.9718], ["O", 0.5119, 0.2754, 0.5431], ["O", 0.0413, 0.2514, 0.5257]]}, "structure_after_r2scan": {"lattice_angstrom": [[12.697, 0.0, 0.0], [0.0, 12.697, 0.0], [0.0, 0.0, 34.901]], "sites_fractional": [["Ga", 0.9634, 0.957, 0.4468], ["In", 0.3467, 0.3205, 0.474], ["Ga", 0.0338, 0.4883, 0.4576], ["In", 0.2932, 0.8003, 0.4525], ["Ga", 0.4979, 0.0026, 0.4421], ["In", 0.8107, 0.2796, 0.4772], ["Ga", 0.4885, 0.471, 0.4572], ["In", 0.7618, 0.7432, 0.4506], ["Sb", 0.1458, 0.3558, 0.4148], ["Sb", 0.3885, 0.1459, 0.4061], ["Sb", 0.1205, 0.8708, 0.4064], ["Sb", 0.3922, 0.6278, 0.4136], ["Sb", 0.6371, 0.3631, 0.4155], ["Sb", 0.8883, 0.1369, 0.412], ["Sb", 0.6202, 0.8638, 0.4048], ["Sb", 0.9081, 0.6199, 0.4099], ["Ga", 0.0095, 0.2563, 0.366], ["In", 0.2532, 0.0095, 0.3649], ["Ga", 0.0038, 0.7494, 0.362], ["In", 0.2511, 0.502, 0.3675], ["Ga", 0.514, 0.2627, 0.3637], ["In", 0.7547, 0.008, 0.3658], ["Ga", 0.4967, 0.7448, 0.3628], ["In", 0.7537, 0.5002, 0.3678], ["Sb", 0.1164, 0.125, 0.3183], ["Sb", 0.3836, 0.375, 0.3183], ["Sb", 0.1164, 0.625, 0.3183], ["Sb", 0.3836, 0.875, 0.3183], ["Sb", 0.6164, 0.125, 0.3183], ["Sb", 0.8836, 0.375, 0.3183], ["Sb", 0.6164, 0.625, 0.3183], ["Sb", 0.8836, 0.875, 0.3183], ["Ga", 0.0, 0.0, 0.2729], ["In", 0.25, 0.25, 0.2729], ["Ga", 0.0, 0.5, 0.2729], ["In", 0.25, 0.75, 0.2729], ["Ga", 0.5, 0.0, 0.2729], ["In", 0.75, 0.25, 0.2729], ["Ga", 0.5, 0.5, 0.2729], ["In", 0.75, 0.75, 0.2729], ["Sb", 0.1164, 0.375, 0.2274], ["Sb", 0.3836, 0.125, 0.2274], ["Sb", 0.1164, 0.875, 0.2274], ["Sb", 0.3836, 0.625, 0.2274], ["Sb", 0.6164, 0.375, 0.2274], ["Sb", 0.8836, 0.125, 0.2274], ["Sb", 0.6164, 0.875, 0.2274], ["Sb", 0.8836, 0.625, 0.2274], ["Ga", 0.0, 0.25, 0.1819], ["In", 0.25, 0.0, 0.1819], ["Ga", 0.0, 0.75, 0.1819], ["In", 0.25, 0.5, 0.1819], ["Ga", 0.5, 0.25, 0.1819], ["In", 0.75, 0.0, 0.1819], ["Ga", 0.5, 0.75, 0.1819], ["In", 0.75, 0.5, 0.1819], ["Sb", 0.1164, 0.125, 0.1364], ["Sb", 0.3836, 0.375, 0.1364], ["Sb", 0.1164, 0.625, 0.1364], ["Sb", 0.3836, 0.875, 0.1364], ["Sb", 0.6164, 0.125, 0.1364], ["Sb", 0.8836, 0.375, 0.1364], ["Sb", 0.6164, 0.625, 0.1364], ["Sb", 0.8836, 0.875, 0.1364], ["Ga", 0.0015, 0.0027, 0.0901], ["In", 0.2351, 0.259, 0.0896], ["Ga", 0.9955, 0.5035, 0.0897], ["In", 0.2436, 0.752, 0.0884], ["Ga", 0.4946, 0.0068, 0.0938], ["In", 0.7413, 0.2558, 0.0898], ["Ga", 0.5019, 0.5019, 0.0911], ["In", 0.7462, 0.7492, 0.0905], ["Sb", 0.0961, 0.3758, 0.0406], ["Sb", 0.3688, 0.1185, 0.0497], ["Sb", 0.1014, 0.8721, 0.04], ["Sb", 0.3855, 0.6238, 0.0455], ["Sb", 0.6102, 0.3819, 0.0426], ["Sb", 0.8812, 0.1294, 0.0466], ["Sb", 0.6018, 0.8776, 0.0496], ["Sb", 0.867, 0.6156, 0.0432], ["Ga", 0.9576, 0.2621, 0.9928], ["In", 0.2763, 0.9643, 0.0014], ["Ga", 0.9481, 0.764, 0.9972], ["In", 0.258, 0.4848, 0.003], ["Ga", 0.4524, 0.2723, 0.0083], ["In", 0.7555, 0.9839, 0.0091], ["Ga", 0.4771, 0.7731, 0.0008], ["In", 0.7607, 0.4797, 0.987], ["O", 0.5868, 0.8895, 0.6067], ["Mg", 0.7229, 0.4193, 0.6575], ["O", 0.4271, 0.6695, 0.9063], ["Mg", 0.7252, 0.739, 0.9564], ["O", 0.8649, 0.155, 0.6794], ["O", 0.3721, 0.6529, 0.7277], ["O", 0.4276, 0.4455, 0.9142], ["Mg", 0.9059, 0.7606, 0.6415], ["Mg", 0.6766, 0.4805, 0.8296], ["O", 0.9416, 0.1767, 0.7916], ["Mg", 0.4754, 0.0041, 0.5979], ["O", 0.723, 0.0372, 0.9556], ["Mg", 0.8126, 0.5151, 0.5046], ["Mg", 0.4062, 0.4355, 0.8555], ["Mg", 0.9991, 0.2254, 0.6741], ["O", 0.0975, 0.6473, 0.8167], ["O", 0.3031, 0.7162, 0.8455], ["Mg", 0.32, 0.3394, 0.9283], ["O", 0.7951, 0.6069, 0.9433], ["Mg", 0.0934, 0.1808, 0.7688], ["Mg", 0.6535, 0.5049, 0.7231], ["O", 0.6238, 0.4756, 0.9489], ["O", 0.5621, 0.7674, 0.6957], ["Mg", 0.8351, 0.0837, 0.8497], ["Mg", 0.208, 0.9625, 0.9056], ["O", 0.1774, 0.3101, 0.9083], ["O", 0.0183, 0.78, 0.5393], ["Mg", 0.9938, 0.2136, 0.5796], ["Mg", 0.1518, 0.0044, 0.8312], ["O", 0.4229, 0.5487, 0.8177], ["O", 0.1902, 0.0563, 0.5413], ["O", 0.9204, 0.4159, 0.4796], ["O", 0.6605, 0.0157, 0.6822], ["O", 0.5097, 0.2541, 0.7675], ["O", 0.7136, 0.1598, 0.7492], ["O", 0.2783, 0.365, 0.5268], ["Mg", 0.9612, 0.8422, 0.7144], ["O", 0.8125, 0.022, 0.6154], ["O", 0.52, 0.1427, 0.6136], ["O", 0.8408, 0.2371, 0.5845], ["Mg", 0.7397, 0.0053, 0.4916], ["Mg", 0.7158, 0.6468, 0.7835], ["O", 0.5039, 0.0096, 0.9179], ["Mg", 0.1102, 0.435, 0.8797], ["O", 0.5965, 0.9618, 0.7695], ["Mg", 0.9425, 0.6754, 0.8205], ["Mg", 0.3481, 0.7263, 0.5421], ["Mg", 0.8871, 0.4525, 0.8436], ["O", 0.6434, 0.4151, 0.5893], ["Mg", 0.1958, 0.481, 0.5476], ["Mg", 0.4869, 0.6672, 0.8526], ["Mg", 0.3769, 0.2111, 0.6343], ["Mg", 0.8025, 0.9313, 0.9288], ["O", 0.2335, 0.5782, 0.9554], ["Mg", 0.2631, 0.581, 0.8207], ["Mg", 0.742, 0.7336, 0.8647], ["Mg", 0.8221, 0.8575, 0.7822], ["O", 0.9669, 0.9146, 0.6613], ["O", 0.1142, 0.8464, 0.7214], ["Mg", 0.5992, 0.3953, 0.5344], ["Mg", 0.9828, 0.4821, 0.6197], ["Mg", 0.2865, 0.5219, 0.7281], ["O", 0.2457, 0.8389, 0.7756], ["O", 0.3413, 0.3475, 0.985], ["Mg", 0.0748, 0.5068, 0.7893], ["Mg", 0.8903, 0.3555, 0.9124], ["O", 0.604, 0.6302, 0.5823], ["O", 0.2221, 0.4806, 0.7776], ["Mg", 0.0701, 0.4216, 0.705], ["O", 0.6741, 0.2601, 0.6543], ["Mg", 0.5232, 0.7628, 0.5866], ["Mg", 0.7094, 0.5285, 0.9062], ["O", 0.0298, 0.4079, 0.8291], ["O", 0.9003, 0.7322, 0.871], ["Mg", 0.5601, 0.8601, 0.9156], ["O", 0.5072, 0.2115, 0.9649], ["O", 0.3923, 0.9279, 0.47], ["Mg", 0.4723, 0.6384, 0.6838], ["O", 0.4835, 0.77, 0.7884], ["Mg", 0.8237, 0.9802, 0.6718], ["O", 0.1022, 0.0281, 0.7773], ["Mg", 0.7962, 0.2237, 0.7887], ["Mg", 0.2917, 0.6577, 0.6173], ["O", 0.1722, 0.5357, 0.6913], ["O", 0.8496, 0.9464, 0.7353], ["O", 0.2443, 0.7872, 0.5075], ["O", 0.6186, 0.5505, 0.67], ["Mg", 0.4021, 0.11, 0.9395], ["O", 0.5844, 0.0299, 0.4852], ["O", 0.3445, 0.1703, 0.4987], ["Mg", 0.5109, 0.3974, 0.788], ["O", 0.2983, 0.9472, 0.8584], ["O", 0.7165, 0.7795, 0.8111], ["Mg", 0.3505, 0.0255, 0.6827], ["O", 0.3661, 0.2093, 0.9], ["Mg", 0.3478, 0.7957, 0.8906], ["Mg", 0.0069, 0.2566, 0.8336], ["Mg", 0.3156, 0.5649, 0.9092], ["O", 0.8278, 0.7394, 0.5908], ["O", 0.7601, 0.624, 0.7314], ["O", 0.0703, 0.1639, 0.6251], ["O", 0.756, 0.3936, 0.715], ["O", 0.431, 0.1592, 0.6862], ["O", 0.1538, 0.2236, 0.819], ["Mg", 0.942, 0.8843, 0.8588], ["O", 0.5617, 0.3741, 0.8412], ["O", 0.639, 0.6106, 0.8656], ["O", 0.8283, 0.132, 0.5043], ["O", 0.8376, 0.8892, 0.4659], ["Mg", 0.0918, 0.9381, 0.5497], ["Mg", 0.5994, 0.1274, 0.7897], ["O", 0.0932, 0.5356, 0.504], ["Mg", 0.9441, 0.0301, 0.7742], ["O", 0.7712, 0.4142, 0.8801], ["Mg", 0.1365, 0.6874, 0.5244], ["O", 0.9107, 0.2257, 0.8772], ["O", 0.0145, 0.9686, 0.4951], ["O", 0.134, 0.9395, 0.6083], ["O", 0.4027, 0.5713, 0.6399], ["Mg", 0.2748, 0.7782, 0.718], ["Mg", 0.6999, 0.6945, 0.6865], ["O", 0.2209, 0.7643, 0.6569], ["O", 0.743, 0.3784, 0.5177], ["O", 0.8722, 0.9626, 0.8172], ["Mg", 0.5368, 0.5135, 0.6155], ["Mg", 0.3793, 0.3178, 0.5667], ["Mg", 0.1558, 0.7516, 0.857], ["O", 0.8876, 0.5213, 0.5532], ["O", 0.8631, 0.3537, 0.9688], ["Mg", 0.6121, 0.1193, 0.9341], ["O", 0.4982, 0.7597, 0.5278], ["Mg", 0.2436, 0.2295, 0.8643], ["Mg", 0.0987, 0.658, 0.6676], ["O", 0.0247, 0.3693, 0.655], ["O", 0.7142, 0.1552, 0.8294], ["Mg", 0.0029, 0.4099, 0.5321], ["Mg", 0.9516, 0.667, 0.5704], ["O", 0.8288, 0.57, 0.8113], ["Mg", 0.4187, 0.2761, 0.7227], ["Mg", 0.4651, 0.6252, 0.7717], ["O", 0.2698, 0.2237, 0.589], ["O", 0.0807, 0.2621, 0.7213], ["O", 0.7703, 0.9387, 0.5408], ["O", 0.8314, 0.8448, 0.9794], ["O", 0.4972, 0.846, 0.8621], ["Mg", 0.7552, 0.5999, 0.5944], ["Mg", 0.1644, 0.713, 0.9524], ["Mg", 0.2154, 0.2038, 0.7029], ["O", 0.2492, 0.4946, 0.8674], ["O", 0.5708, 0.7281, 0.9632], ["Mg", 0.1232, 0.9131, 0.6691], ["Mg", 0.9334, 0.6294, 0.9164], ["Mg", 0.7048, 0.0148, 0.7351], ["O", 0.3395, 0.0103, 0.6266], ["Mg", 0.5498, 0.3462, 0.9315], ["Mg", 0.7467, 0.8802, 0.5948], ["O", 0.1252, 0.0837, 0.8869], ["Mg", 0.4876, 0.2334, 0.8613], ["O", 0.9403, 0.7584, 0.7711], ["Mg", 0.1522, 0.3124, 0.624], ["O", 0.6029, 0.5313, 0.7757], ["O", 0.2589, 0.0526, 0.9507], ["O", 0.0884, 0.4085, 0.5805], ["O", 0.0205, 0.1815, 0.9565], ["O", 0.9775, 0.4964, 0.7459], ["O", 0.2016, 0.8053, 0.9112], ["Mg", 0.2409, 0.3345, 0.792], ["Mg", 0.3504, 0.8295, 0.8127], ["Mg", 0.4909, 0.1382, 0.5214], ["O", 0.4762, 0.1056, 0.8277], ["Mg", 0.3607, 0.4273, 0.6603], ["O", 0.7076, 0.8241, 0.9092], ["Mg", 0.7896, 0.1714, 0.6317], ["O", 0.4422, 0.3625, 0.6168], ["Mg", 0.3899, 0.1874, 0.7925], ["O", 0.9608, 0.7045, 0.6894], ["O", 0.535, 0.5093, 0.5043], ["O", 0.9753, 0.0524, 0.5635], ["O", 0.0795, 0.8683, 0.8368], ["Mg", 0.794, 0.3868, 0.5768], ["Mg", 0.2062, 0.9623, 0.7423], ["Mg", 0.0971, 0.8022, 0.7811], ["Mg", 0.7009, 0.2873, 0.8582], ["Mg", 0.5951, 0.6411, 0.524], ["O", 0.6087, 0.2365, 0.899], ["O", 0.4391, 0.007, 0.5442], ["Mg", 0.5873, 0.8617, 0.8121], ["Mg", 0.312, 0.0204, 0.5122], ["Mg", 0.5164, 0.5872, 0.9391], ["O", 0.2667, 0.3011, 0.6633], ["Mg", 0.7549, 0.2408, 0.7054], ["O", 0.0141, 0.7092, 0.9557], ["O", 0.1996, 0.0481, 0.6939], ["O", 0.3561, 0.3043, 0.8295], ["Mg", 0.4972, 0.8565, 0.7383], ["O", 0.2442, 0.62, 0.5615], ["O", 0.7621, 0.8178, 0.6598], ["Mg", 0.206, 0.2159, 0.5351], ["O", 0.8956, 0.9961, 0.8939], ["O", 0.3715, 0.7764, 0.5939], ["Mg", 0.9889, 0.0157, 0.6182], ["Mg", 0.1616, 0.1731, 0.9349], ["Mg", 0.6196, 0.8798, 0.6615], ["Mg", 0.9157, 0.6347, 0.7335], ["Mg", 0.2748, 0.8713, 0.6183], ["Mg", 0.979, 0.116, 0.9077], ["O", 0.412, 0.4299, 0.7153], ["O", 0.2878, 0.2264, 0.753], ["Mg", 0.574, 0.282, 0.6036], ["O", 0.0202, 0.6354, 0.6186], ["Mg", 0.4434, 0.9996, 0.865], ["O", 0.9713, 0.4874, 0.8979], ["O", 0.7848, 0.3676, 0.8058], ["O", 0.3662, 0.9077, 0.7161], ["Mg", 0.8227, 0.0785, 0.5618], ["Mg", 0.9007, 0.8697, 0.521], ["Mg", 0.9922, 0.1126, 0.5119], ["O", 0.8239, 0.4814, 0.6236], ["O", 0.7324, 0.647, 0.4967], ["Mg", 0.5736, 0.1355, 0.6661], ["Mg", 0.5062, 0.9044, 0.5127], ["Mg", 0.2075, 0.08, 0.6007], ["Mg", 0.8385, 0.4439, 0.7608], ["O", 0.3709, 0.8473, 0.978], ["O", 0.515, 0.2736, 0.5439], ["O", 0.0472, 0.2501, 0.5272]]}, "definitions": "The barrier for holes is the channel's valence edge less the insulator's, and that for electrons is the insulator's conduction edge less the channel's. By our own rule, the glass's valence edge passes over one filled level for every 20 anions, which in oxides usually puts it 0.2 to 0.7 eV under the highest, and with nitrogen can put it further. Its conduction edge passes over up to as many empty levels that are spread over fewer than ten atoms.", "notes_on_the_results": {"caveats": ["The channel has next to no gap in this calculation, and any that the real one has would lower the barrier for electrons."]}, "run_times": ["r²SCAN and HSE06 on the channel's crystal in our DFT code (8 atoms): 296 s on 16 vCPUs (Intel Xeon).", "melt, quench and vibrations of the glass with PET-MAD, 6 runs (132 atoms): 2,167 to 2,276 s each on 4 vCPUs (AMD EPYC).", "r²SCAN relaxation of the glass in our DFT code, 6 runs (132 atoms): 111 to 925 s each on 16 vCPUs (AMD EPYC, Intel Xeon).", "levels of the glass in our DFT code, once with HSE06 and twice with dielectric-dependent PBE0, 6 runs (132 atoms): 323 to 548 s each on 16 vCPUs (AMD EPYC).", "melt and quench of the insulator on the channel with PET-MAD, 10 runs (314 atoms): 749 to 1,890 s each on 16 vCPUs (AMD EPYC, Intel Xeon).", "r²SCAN relaxation of the stack in our DFT code, 10 runs (314 atoms): 381 to 1,408 s each on 16 vCPUs (AMD EPYC, Intel Xeon)."]}